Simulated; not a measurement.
{"formula": "CaFeV(P2O7)2", "space_group": "P1", "property": "magnetic ground state among collinear orders", "method": {"name": "r²SCAN+U (U = 2.5 eV on Fe and 1 eV on V)", "program": "dft", "known_error": "On oxides and halides with a U in our tests, it told rightly whether a magnet has a net moment or is an antiferromagnet in 158 of 184, missed measured ordered moments by 0.3 μB on average, and gave an order to 10 of 11 that really have none. Its competing phases and elements may have used any of our builds. Put on one zero, their energies agreed within 0.13 meV per atom in nine of ten, but about one magnetic run in fifty ended in another state."}, "notes": ["The moments are spins alone, and a site's is that within a sphere whose radius is about 0.4 of its atom's shortest bond.", "A label such as O3 counts that element's sites, in the structure's order.", "In our tests on oxides, the gap in r²SCAN with a U missed measured ones by 0.5 eV on average, and was about as often too wide as too narrow."], "caution": "Some of these results are doubtful; see the notes after them.", "values": {"magnetic_order": "ferrimagnetic", "kind_of_order_is_decided_in_this_method": false, "net_moment_μB_per_formula_unit": 3.0, "magnetisation_T": 0.13, "site_moments_μB": {"Fe": 4.02, "V": -1.54, "O3": 0.1, "O4": 0.06, "O8": 0.07, "O11": 0.03, "O13": 0.08, "O14": 0.06}, "list_of_orders": [{"order": "the ground state's order (spins opposed in none of the Fe–Fe pairs at 4.87 Å, all of the Fe–V pairs at 5.03 Å, all at 5.20 Å and all at 5.54 Å)", "energy_meV_per_magnetic_atom": -2.5}, {"order": "spins opposed in all of the Fe–Fe pairs at 4.87 Å, none of the Fe–V pairs at 5.03 Å, all at 5.20 Å and all at 5.54 Å", "energy_meV_per_magnetic_atom": -2.3}, {"order": "spins opposed in all of the Fe–Fe pairs at 4.87 Å, all of the Fe–V pairs at 5.03 Å, all at 5.20 Å and none at 5.54 Å", "energy_meV_per_magnetic_atom": -2.0}, {"order": "parallel spins", "energy_meV_per_magnetic_atom": 0}]}, "structure": {"cell": {"a": 4.868, "b": 7.059, "c": 8.245, "alpha": 88.1, "beta": 89.58, "gamma": 69.76}, "sites": [["Ca", "1a", 0.1931, -0.0391, -0.0016], ["Fe", "1a", 0.914, 0.4518, 0.13], ["V", "1a", 0.4863, 0.8822, 0.6069], ["P", "1a", 0.0944, 0.6364, 0.7906], ["P", "1a", 0.3042, 0.6729, 0.3035], ["P", "1a", 0.4949, 0.244, 0.8979], ["P", "1a", 0.9003, 0.079, 0.3955], ["O", "1a", 0.0861, 0.9059, 0.2682], ["O", "1a", 0.0938, 0.0695, 0.5401], ["O", "1a", 0.1175, 0.5421, 0.294], ["O", "1a", 0.2999, 0.2518, 0.0471], ["O", "1a", 0.2821, 0.7714, 0.7794], ["O", "1a", 0.315, 0.4123, 0.7683], ["O", "1a", 0.4447, 0.6673, 0.4642], ["O", "1a", 0.5071, 0.6539, 0.1551], ["O", "1a", 0.5414, 0.0448, 0.8172], ["O", "1a", 0.6345, 1.0248, 0.4386], ["O", "1a", 0.7786, 0.2731, 0.9438], ["O", "1a", 0.8699, 0.6789, 0.6586], ["O", "1a", 0.8301, 0.266, 0.2866], ["O", "1a", 0.973, 0.6528, 0.9632]], "relaxed_in": "r²SCAN+U (U = 2.5 eV on Fe and 1 eV on V)", "starting_structure": "a calculated one from the Alexandria database"}, "ground_state": {"method": "r²SCAN+U", "program": "dft", "energy_above_hull_meV_per_atom": 27}, "notes_on_the_results": {"notes": ["By their coarse meshes of k-points, the list's energies can be several meV off.", "The crystal's relaxation moved far from the starting structure.", "Another structure of this formula, one from the Materials Project in space group P1 too but with its atoms arranged differently, lies 8 meV per atom below the crystal.", "The magnetic order is undecided, since the lowest states are too close to rank with confidence. One of them has opposed spins and no net moment, and the values are for another. Spins are parallel out to 4.87 Å, and opposed in all of the Fe–V pairs at 5.03 Å and in all at 5.20 Å.", "This is the lowest state found from 17 collinear starts. The list's distances and energies, per Fe or V atom, are from rougher runs with fewer k-points, on the structure relaxed from parallel spins. With the full k-points, and relaxed only where that promised a gain, this state lies 2.5 meV per Fe or V atom below parallel spins. Relaxing this order promised next to no gain, so its structure is the one to which the parallel start relaxed. The list leaves out further states, from −2.0 up.", "The electrons with a U may settle in several states, and this is the lowest that a search found in this cell."]}}